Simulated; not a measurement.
{"reaction": "V(NH2)4 → V(NH2)3 + NH2", "what": "Loss of NH2 from tetraamidovanadium as a radical, in the gas", "ligands": {"NH2": "amido"}, "about": "Each species is calculated as one uncharged molecule in vacuum, in its lowest form found, whatever its form in a real solid, liquid or vapour. Molecules are chosen to fill series, and some have never been made.", "series": ["Loss of NH2 from M(NH2)4 as a radical, in the gas", "Loss of X from VX4 as a radical, in the gas"], "method": {"program": "The DFT code, in Gaussian basis sets, with all electrons and scalar relativity (X2C).", "structures": "Shapes, conformers and spins were searched with the learned potential OrbMol-v2. The lowest few of each spin were then relaxed in PBE0-D3(BJ), which also gave the harmonic vibrations. That used x2c-TZVPPall on C and H, and the energies' basis on other atoms.", "energies": "Single points on those structures, each with a search for lower electronic states, in x2c-TZVPPall (quadruple zeta from K on) with added diffuse functions, and with no counterpoise correction. Open shells are unrestricted, and so is a singlet where that lowers it. Each species has the spin that is lowest in ωB97M-V, which is the main method. ωB97M(2) is a double hybrid. Its second-order term can fail badly for a partly filled d shell, above all in the first row.", "CCSD(T)": "On restricted Hartree–Fock orbitals, in x2c-TZVPPall, plus MP2's change on going to x2c-QZVPPall with added diffuse functions. Hf to Hg instead have cc-pwCVTZ-PP and cc-pwCVQZ-PP, with core potentials. The valence is correlated, with any shells just under it, and the rest is frozen. It isn't extrapolated to a complete basis.", "thermal_terms": "An ideal gas at 1 bar, of rigid rotors with PBE0-D3(BJ)'s unscaled harmonic vibrations. The entropy of modes under about 100 cm⁻¹ is damped by Grimme's formula. Only one conformer counts, so entropies and free energies of floppy molecules are rough. All the methods share these terms, and the spin–orbit shift.", "charges_and_bond_orders": "Intrinsic charges and spin populations come from the DFT code's own form of intrinsic atomic orbitals, and bond orders are Wiberg–Mayer indices in similar orbitals.", "spin_orbit_coupling": "Only degenerate radicals' first-order lowering is counted, from their PBE0 orbitals, or for a free atom from the DFT code's built-in PBE atom."}, "check_against_measurements": "This reaction counts as unchecked, as the check had too few cases like it. On 30 measured transition metals' bond enthalpies (nearly all to F, Cl or methyl, and none of them to Zr or Hf), ωB97M-V is off by a mean of 18 kJ/mol (4.8%), and passes the marks that were set beforehand.", "check_of_the_search": "Of 139 random reactions that were searched again, with 2.5 times the effort and other random starts, 0 of 263 species and 2 of 32 saddles came out over 4 kJ/mol lower. The largest fall in a barrier was 41 kJ/mol (13%). The reaction enthalpies moved by a mean of 0.1 kJ/mol (0.04%). That leaves out 1 whose repeat hadn't ended.", "doubts": ["Some of these results are doubtful; see the notes after them."], "products_less_reactants": {"enthalpy_at_298_K_kJ_per_mol": {"ωB97M-V": 310.4, "PBE0-D3(BJ)": 312.8, "r²SCAN-D4": 333.9, "ωB97M(2)": 336.0, "CCSD(T)": 333.2}, "agreement": "The 5 values agree on its sign. They span 26 kJ/mol, or 8% of ωB97M-V's.", "its_parts_kJ_per_mol": {"ωB97M-V electronic energy": 324.8, "spin–orbit shift": 0.0, "PBE0-D3(BJ) zero-point energy": -20.7, "heating to 298 K": 6.2}, "PBE0-D3(BJ)_entropy_at_298_K_J_per_mol_K": 186, "ωB97M-V_Gibbs_energy_at_1_bar_kJ_per_mol": {"298 K": 255, "500 K": 218, "700 K": 182}, "D3(BJ)_dispersion's_part_of_PBE0's_value_kJ_per_mol": 7.5}, "the_broken_bond_in_PBE0-D3(BJ)": {"ligand": "NH2", "distances_Å": {"V–N": 1.847}, "bond_order": 1.02, "relaxed_force_constant_N_per_m": 335, "ligand's_intrinsic_charge_e": -0.35, "ligand's_Bader_charge_e": -0.51, "electronic_energy_to_part_the_unrelaxed_fragments_kJ_per_mol": 350, "their_relaxation_afterwards_kJ_per_mol": {"the rest": -19, "the ligand": -3}}, "ceilings_on_the_rate": {"method": "A rough ceiling, as no path was searched: the equilibrium constant, times the rate at which the two products would rejoin if every collision of hard spheres 5 Å across did so, and at most kT/h. A barrier to rejoining, a change of spin or the need to line up makes the real rate lower, perhaps by powers of ten. It's the forward rate alone, in the high-pressure limit, so a small molecule at a reactor's pressure can be far slower, and a surface far faster. The rates aren't checked against measurements, and an error of 10 kJ/mol changes one 8-fold at 300 °C. The methods share their entropies, whose error can be tenfold too, and isn't in the spread.", "200 °C": {"log10_of_the_rate_per_s": {"ωB97M-V": -14.6, "PBE0-D3(BJ)": -14.8, "r²SCAN-D4": -17.2, "ωB97M(2)": -17.4, "CCSD(T)": -17.1}, "spread_across_methods_in_powers_of_ten": 2.8, "in_ωB97M-V": {"set_by": "the products' parting", "ΔH_kJ_per_mol": 310, "log10_of_the_prefactor_of_exp(−ΔH/RT)_per_s": 19.6}}, "300 °C": {"log10_of_the_rate_per_s": {"ωB97M-V": -8.7, "PBE0-D3(BJ)": -8.9, "r²SCAN-D4": -10.8, "ωB97M(2)": -11.0, "CCSD(T)": -10.8}, "spread_across_methods_in_powers_of_ten": 2.3, "in_ωB97M-V": {"set_by": "the products' parting", "ΔH_kJ_per_mol": 309, "log10_of_the_prefactor_of_exp(−ΔH/RT)_per_s": 19.5}}, "400 °C": {"log10_of_the_rate_per_s": {"ωB97M-V": -4.5, "PBE0-D3(BJ)": -4.7, "r²SCAN-D4": -6.4, "ωB97M(2)": -6.5, "CCSD(T)": -6.3}, "spread_across_methods_in_powers_of_ten": 2.0, "in_ωB97M-V": {"set_by": "the products' parting", "ΔH_kJ_per_mol": 308, "log10_of_the_prefactor_of_exp(−ΔH/RT)_per_s": 19.4}}}, "species": [{"species": "V(NH2)4", "name": "tetraamidovanadium", "formula": "H8N4V", "spin": "doublet", "⟨S²⟩_in_ωB97M-V": 0.762, "starts_relaxed": {"by the learned potential": 32, "by DFT, until clearly higher": 1}, "in_PBE0-D3(BJ)": {"bonds_to_the_centre": [{"ligand": "NH2", "count": 4, "distances_Å": {"V–N": 1.847}, "bond_order": 1.02, "relaxed_force_constant_N_per_m": 335, "ligand's_intrinsic_charge_e": -0.35}], "angles_degrees": {"N–V–N": [106, 117]}, "centre's_charge_e": {"intrinsic": 1.38, "Bader": 2.02}, "centre's_intrinsic_spin_population": 1.13, "dipole_moment_D": 0.0, "highest_filled_level_eV": -6.3, "orbital_gap_eV": 5.23, "zero_point_energy_kJ_per_mol": 266.3, "entropy_at_298_K_J_per_mol_K": 366, "strongest_harmonic_infrared_bands_[cm⁻¹,km/mol]": [[440, 385], [530, 178], [736, 609], [1533, 142], [3552, 100]], "atoms_Å": "V 0.000 0.000 0.000; N -0.442 -1.565 -0.875; H -0.621 -1.610 -1.869; H -0.872 -2.355 -0.413; N -1.384 1.169 0.359; H -2.039 1.036 1.117; H -1.788 1.778 -0.339; N 0.677 -0.508 1.642; H 1.284 -1.306 1.768; H 0.788 0.133 2.415; N 1.151 0.904 -1.127; H 1.873 0.445 -1.665; H 1.377 1.883 -1.015"}}, {"species": "V(NH2)3", "name": "triamidovanadium", "formula": "H6N3V", "spin": "triplet", "⟨S²⟩_in_ωB97M-V": 2.018, "spins_tried": ["singlet", "triplet"], "electronic_energies_of_other_low_spins_over_this_one_kJ_per_mol": {"broken-symmetry singlet (a mixture of spins, with ⟨S²⟩ = 0.96 in ωB97M-V)": {"ωB97M-V": 39.8, "PBE0-D3(BJ)": 40.1, "r²SCAN-D4": 36.2, "ωB97M(2)": 39.8}}, "starts_relaxed": {"by the learned potential": 66, "by DFT, until clearly higher": 2}, "in_PBE0-D3(BJ)": {"bonds_to_the_centre": [{"ligand": "NH2", "count": 1, "distances_Å": {"V–N": 1.859}, "bond_order": 1.06, "relaxed_force_constant_N_per_m": 334, "ligand's_intrinsic_charge_e": -0.37}, {"ligand": "NH2", "count": 2, "distances_Å": {"V–N": 1.869}, "bond_order": 0.94, "relaxed_force_constant_N_per_m": 317, "ligand's_intrinsic_charge_e": -0.42}], "angles_degrees": {"N–V–N": [116, 122]}, "centre's_charge_e": {"intrinsic": 1.22, "Bader": 1.7}, "centre's_intrinsic_spin_population": 2.18, "dipole_moment_D": 0.43, "highest_filled_level_eV": -5.9, "orbital_gap_eV": 4.65, "zero_point_energy_kJ_per_mol": 195.2, "entropy_at_298_K_J_per_mol_K": 357, "strongest_harmonic_infrared_bands_[cm⁻¹,km/mol]": [[436, 130], [500, 260], [541, 60], [712, 214], [721, 195]], "atoms_Å": "V 0.000 0.000 0.000; N -1.317 -0.423 1.241; H -2.224 -0.810 1.021; H -1.252 -0.257 2.236; N -0.528 -0.020 -1.792; H -1.186 0.623 -2.212; H -0.021 -0.483 -2.536; N 1.389 1.087 0.618; H 2.374 0.895 0.480; H 1.290 2.053 0.895"}}, {"species": "NH2", "name": "aminyl radical", "formula": "H2N", "smiles": "[NH2]", "spin": "doublet", "⟨S²⟩_in_ωB97M-V": 0.753}], "notes_on_the_results": {"doubts": ["CCSD(T) is unsure for V(NH2)3, whose T1 diagnostic is 0.044."]}, "run_times": ["search over shapes, conformers and spins, with the learned potential OrbMol-v2, 3 runs (3 to 13 atoms): 13 to 162 s each on 4 vCPUs (AMD EPYC).", "PBE0-D3(BJ) relaxations and vibrations, in the DFT code, 3 runs (3 to 13 atoms): 11 to 690 s each on 4 vCPUs (AMD EPYC).", "single points in four functionals, with PBE0's charges and bond orders, in the DFT code, 4 runs (3 to 13 atoms): 13 to 262 s each on 4 vCPUs (AMD EPYC).", "CCSD(T) in a triple-zeta basis, and MP2 in a quadruple-zeta one, in the DFT code (13 atoms): 494 s on 16 vCPUs (AMD EPYC).", "CCSD(T) in a triple-zeta basis, and MP2 in a quadruple-zeta one, in the DFT code (10 atoms): 344 s on 8 vCPUs (AMD EPYC).", "CCSD(T) in a triple-zeta basis, and MP2 in a quadruple-zeta one, in the DFT code (3 atoms): 6 s on 4 vCPUs (AMD EPYC).", "PBE0-D3(BJ) single points of the two unrelaxed fragments, in the DFT code (10 atoms): 15 s on 4 vCPUs (AMD EPYC)."]}